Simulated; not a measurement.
{"formula": "Fe2CoAuN", "space_group": "P4/mmm", "property": "orbital make-up of the electronic states", "method": {"name": "r²SCAN, with Löwdin's projections of the states", "program": "our DFT code", "known_error": "In our tests on 61 crystals, our DFT code and VASP agreed within 0.05 eV on a centre and 1 point on a share nine times in ten, but another choice of orbitals often changes a share by 10 to 60% of itself, and typically moves a centre by 0.1 eV, or by 0.3 for an early metal's d and 0.7 for a metal's p."}, "notes": ["Our DFT code projects the states on free atoms' orbitals, made orthogonal by Löwdin's method, and our own script averages over energy, so counts and shares are approximate.", "A shell's centre is the mean energy of the middle 80% of its filled states, over all its element's atoms, and its marks are the means around their 10% and 90% points. Its count includes its share of the bonds, so a formally empty shell has one too.", "What a shell has below the lowest energy that is counted, as in the 2s bands of N, O and F, is left out, so its count can be short.", "Energies are from the Fermi level, and states are counted down to −12 eV. A shell may have gaps between its marks, so its centre is a mean and needn't be a level. Weight in a distant band can pull a mark far out, and the centre too.", "Densities of states are of both spins, and are converged to about 5%, except beside narrow peaks and in dips. Those at the Fermi level are averaged over about 0.1 eV, so beside a steep edge they take in its tail.", "The rest of the states lies in shells that aren't named, such as most elements' outer s, or in no orbital, as between the atoms. Most metals' empty p shells aren't projected on, so their neighbours' counts and shares take in part of that weight.", "These states are calculated without spin–orbit coupling, which would split Au 5d.", "The remaining notes are on the crystal's structure and ground state.", "r²SCAN can give a metal moments that are too large, or that the real one lacks, and can choose the wrong order."], "structure": {"cell": {"a": 3.866, "c": 3.871}, "sites": [["Fe", "2e", 0, 0.5, 0.5], ["Co", "1a", 0, 0, 0], ["Au", "1c", 0.5, 0.5, 0], ["N", "1b", 0, 0, 0.5]], "relaxed_in": "r²SCAN", "starting_structure": "a calculated one from the Alexandria database"}, "values": {"filled_shells": {"Fe 3d": {"electrons_per_atom": 6.6, "centre_eV": -3.28, "lower_mark_eV": -6.3, "upper_mark_eV": -0.9}, "Co 3d": {"electrons_per_atom": 7.7, "centre_eV": -2.49, "lower_mark_eV": -5.5, "upper_mark_eV": -1.0}, "Au 5d": {"electrons_per_atom": 9.7, "centre_eV": -5.33, "lower_mark_eV": -6.5, "upper_mark_eV": -3.1}, "N 2p": {"electrons_per_atom": 4.4, "centre_eV": -6.54, "lower_mark_eV": -8.5, "upper_mark_eV": -2.5}}, "states_at_the_fermi_level_per_eV_per_atom": 0.68, "mean_states_per_eV_per_atom_in_ranges_from_the_fermi_level": {"−1.5 to 0 eV": 0.68, "−0.3 to 0 eV": 0.61, "0 to 0.3 eV": 0.75, "0 to 1.5 eV": 0.88}, "shares_at_the_fermi_level_percent": {"Fe 3d": 64, "Co 3d": 22, "N 2p": 4, "Au 5d": 3, "the rest": 7}, "states_at_the_fermi_level_per_eV_per_atom_of_its_element": {"Fe 3d": 1.1, "Co 3d": 0.74, "Au 5d": 0.11, "N 2p": 0.13}}, "ground_state": {"method": "r²SCAN", "program": "our DFT code", "energy_above_hull_meV_per_atom": 89, "magnetic_order": "ferromagnetic"}, "notes_on_the_results": {"notes": ["Within 1.5 eV of the Fermi level the density of states, per eV and atom and averaged over about 0.1 eV, is highest (1.79) at +1.05 eV. It stays above half of that from +0.83 to +1.23 eV. Within 1.5 eV of the Fermi level it is lowest (0.43) at −0.60 eV.", "The remaining notes are on the crystal's structure and ground state.", "The search of magnetic orders also led to another form, with space group Pmmm and 11.62 Å³ per atom, which is 3 meV per atom lower."]}, "run_times": {"this_property": ["Our DFT code, r²SCAN single point with density of states (5 atoms, 9×9×9 k-mesh, 17×17×17 k-mesh for the density of states, spin-polarised): 21 s on 16 vCPUs (AMD EPYC)."]}}